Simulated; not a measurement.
{"formula": "Ce3Ni6Si2", "space_group": "Im-3m", "property": "shifts of the vibrations at Γ with pressure", "method": {"name": "harmonic modes at Γ, from force constants by displacements in r²SCAN, in cells with 2% less and more volume, with the shape and atoms relaxed, in the same magnetic order", "program": "The DFT code, with our own scripts for the modes and their slopes", "known_error": "In our only test on a metal, Sb, the slope was nearly twice the measured one, while in 14 insulators without moments, half of 62 measured slopes, all under 10 cm⁻¹ per GPa, were met within 0.4."}, "notes": ["A Grüneisen parameter is −d ln ν/d ln V, and a slope is that times the frequency over the bulk modulus, both at zero pressure and 0 K.", "A line whose frequency is imaginary or zero is given no shift.", "In our tests, two codes' Grüneisen parameters differed by up to 0.15 for lines above 170 cm⁻¹, and mostly by up to 0.4 for those from 90 to 150, and none under 90 was compared. For a line near 90 cm⁻¹ that pressure softens fast, they were −5.9 and −4.4.", "In our tests on 20 non-magnetic metals in r²SCAN, 1.5 times the k-points along each axis changed the highest line's Grüneisen parameter by 3% or less in 18, and by 10 and 14% in the other two.", "A negative frequency is an imaginary one.", "The k-points can move a metal's low modes far: in our tests a denser mesh raised one by half in one metal, and made a large imaginary one real in another.", "The remaining notes are on the crystal's structure and ground state.", "r²SCAN leaves the 4f electron of trivalent Ce at the Fermi level, which can make an insulator a metal. A partly filled 4f shell has several states in r²SCAN, and a calculation can end in one that is up to 0.1 eV per atom above the lowest.", "r²SCAN can give a metal moments that are too large, or that the real one lacks, and can choose the wrong order."], "caution": "Some of these results are doubtful; see the notes after them.", "structure": {"cell": {"a": 8.77}, "sites": [["Ce", "12e", 0.2821, 0, 0], ["Ni", "24h", 0, 0.3361, 0.3361], ["Si", "8c", 0.25, 0.25, 0.25]], "relaxed_in": "r²SCAN", "starting_structure": "a measured one from the Crystallography Open Database"}, "values": {"highest_mode_slope_cm-1_per_GPa": 4.0, "highest_mode_gruneisen_parameter": 1.32, "least_gruneisen_parameter_of_modes_from_50_cm-1": 0.2, "modes": [{"frequency_cm-1": -12, "symmetry": "A2g", "allowed_in": "neither Raman nor infrared", "gruneisen_parameter": null, "slope_cm-1_per_GPa": null, "kinetic_energy_and_motion": "Ni 100%"}, {"frequency_cm-1": 76, "symmetry": "Eg", "allowed_in": "Raman", "gruneisen_parameter": 0.2, "slope_cm-1_per_GPa": 0.1, "kinetic_energy_and_motion": "Ce 75%, Ni 25%"}, {"frequency_cm-1": 78, "symmetry": "T1u", "allowed_in": "infrared", "gruneisen_parameter": 3.5, "slope_cm-1_per_GPa": 2.6, "kinetic_energy_and_motion": "Ni 87%"}, {"frequency_cm-1": 80, "symmetry": "T1u", "allowed_in": "infrared", "gruneisen_parameter": 0.7, "slope_cm-1_per_GPa": 0.5, "kinetic_energy_and_motion": "Ce 87%"}, {"frequency_cm-1": 96, "symmetry": "T2u", "allowed_in": "neither Raman nor infrared", "gruneisen_parameter": 1.0, "slope_cm-1_per_GPa": 0.9, "kinetic_energy_and_motion": "Ce 75%, Ni 19%"}, {"frequency_cm-1": 100, "symmetry": "T2g", "allowed_in": "Raman", "gruneisen_parameter": 2.6, "slope_cm-1_per_GPa": 2.4, "kinetic_energy_and_motion": "Ce 72%, Ni 28%"}, {"frequency_cm-1": 108, "symmetry": "T1g", "allowed_in": "neither Raman nor infrared", "gruneisen_parameter": 1.5, "slope_cm-1_per_GPa": 1.5, "kinetic_energy_and_motion": "Ce 97%"}, {"frequency_cm-1": 111, "symmetry": "A1g", "allowed_in": "Raman", "gruneisen_parameter": 2.0, "slope_cm-1_per_GPa": 2.1, "kinetic_energy_and_motion": "Ce 66%, Ni 34%"}, {"frequency_cm-1": 127, "symmetry": "T1g", "allowed_in": "neither Raman nor infrared", "gruneisen_parameter": 1.5, "slope_cm-1_per_GPa": 1.8, "kinetic_energy_and_motion": "Ni 100%"}, {"frequency_cm-1": 132, "symmetry": "T2u", "allowed_in": "neither Raman nor infrared", "gruneisen_parameter": 1.4, "slope_cm-1_per_GPa": 1.8, "kinetic_energy_and_motion": "Ni 81%, Ce 19%"}, {"frequency_cm-1": 139, "symmetry": "A2u", "allowed_in": "neither Raman nor infrared", "gruneisen_parameter": 1.6, "slope_cm-1_per_GPa": 2.1, "kinetic_energy_and_motion": "Ni 95%"}, {"frequency_cm-1": 140, "symmetry": "T1u", "allowed_in": "infrared", "gruneisen_parameter": 1.4, "slope_cm-1_per_GPa": 1.8, "kinetic_energy_and_motion": "Ni 59%, Ce 34%"}, {"frequency_cm-1": 146, "symmetry": "T2g", "allowed_in": "Raman", "gruneisen_parameter": 1.7, "slope_cm-1_per_GPa": 2.3, "kinetic_energy_and_motion": "Ni 74%, Ce 26%"}, {"frequency_cm-1": 148, "symmetry": "Eg", "allowed_in": "Raman", "gruneisen_parameter": 2.1, "slope_cm-1_per_GPa": 2.9, "kinetic_energy_and_motion": "Ni 75%, Ce 25%"}, {"frequency_cm-1": 149, "symmetry": "A1g", "allowed_in": "Raman", "gruneisen_parameter": 1.7, "slope_cm-1_per_GPa": 2.4, "kinetic_energy_and_motion": "Ni 66%, Ce 34%"}, {"frequency_cm-1": 177, "symmetry": "Eu", "allowed_in": "neither Raman nor infrared", "gruneisen_parameter": 1.65, "slope_cm-1_per_GPa": 2.7, "kinetic_energy_and_motion": "Ni 82%, Si 18%"}, {"frequency_cm-1": 182, "symmetry": "T1u", "allowed_in": "infrared", "gruneisen_parameter": 1.84, "slope_cm-1_per_GPa": 3.1, "kinetic_energy_and_motion": "Ni 85%"}, {"frequency_cm-1": 201, "symmetry": "T1g", "allowed_in": "neither Raman nor infrared", "gruneisen_parameter": 1.98, "slope_cm-1_per_GPa": 3.7, "kinetic_energy_and_motion": "Ni 98%"}, {"frequency_cm-1": 201, "symmetry": "Eg", "allowed_in": "Raman", "gruneisen_parameter": 2.56, "slope_cm-1_per_GPa": 4.8, "kinetic_energy_and_motion": "Ni 100%"}, {"frequency_cm-1": 206, "symmetry": "T2u", "allowed_in": "neither Raman nor infrared", "gruneisen_parameter": 2.56, "slope_cm-1_per_GPa": 4.9, "kinetic_energy_and_motion": "Ni 98%"}, {"frequency_cm-1": 209, "symmetry": "T2g", "allowed_in": "Raman", "gruneisen_parameter": 1.74, "slope_cm-1_per_GPa": 3.4, "kinetic_energy_and_motion": "Ni 98%; stretches Ni–Si"}, {"frequency_cm-1": 222, "symmetry": "A2u", "allowed_in": "neither Raman nor infrared", "gruneisen_parameter": 2.21, "slope_cm-1_per_GPa": 4.6, "kinetic_energy_and_motion": "Si 95%"}, {"frequency_cm-1": 228, "symmetry": "T1u", "allowed_in": "infrared", "gruneisen_parameter": 2.5, "slope_cm-1_per_GPa": 5.3, "kinetic_energy_and_motion": "Si 90%"}, {"frequency_cm-1": 319, "symmetry": "T2u", "allowed_in": "neither Raman nor infrared", "gruneisen_parameter": 1.3, "slope_cm-1_per_GPa": 3.9, "kinetic_energy_and_motion": "Si 94%; stretches Ni–Si"}, {"frequency_cm-1": 322, "symmetry": "T1u", "allowed_in": "infrared", "gruneisen_parameter": 1.35, "slope_cm-1_per_GPa": 4.0, "kinetic_energy_and_motion": "Si 86%; stretches Ni–Si"}, {"frequency_cm-1": 327, "symmetry": "Eu", "allowed_in": "neither Raman nor infrared", "gruneisen_parameter": 1.32, "slope_cm-1_per_GPa": 4.0, "kinetic_energy_and_motion": "Si 82%, Ni 18%; stretches Ni–Si"}], "bulk_modulus_GPa": 107}, "ground_state": {"method": "r²SCAN", "program": "dft", "energy_above_hull_meV_per_atom": 26, "magnetic_order": "ferromagnetic"}, "notes_on_the_results": {"notes": ["If it's really a metal, free electrons largely hide the infrared lines.", "The lowest frequency is too near zero to tell whether the crystal would distort, since for such a vibration a real one under 28 cm⁻¹ can't be told from an imaginary one.", "Its harmonic spectrum, by frozen waves, has a mode of 21i cm⁻¹ at Γ, so the crystal may distort at 0 K, and all of this is for the undistorted structure. r²SCAN can invent an imaginary mode in a magnetic metal: in our test it gave a stable ferromagnet (hcp Co) a large one, in two programs."]}, "run_times": {"this_property": ["r²SCAN relaxation in a fixed cell, 3 runs (22 atoms, 7×7×7 k-mesh, spin-polarised): from 2.8 min (4 steps) to 3.5 min (5 steps) on 16 vCPUs (AMD EPYC), summing to 9.8 min.", "r²SCAN finite-difference Γ-point phonons with their ground state, 3 runs (22 atoms, 7×7×7 k-mesh, spin-polarised): 35 to 61 min each on 16 vCPUs (Intel Xeon), summing to 2.5 h.", "Together these used 42 vCPU-hours."]}}